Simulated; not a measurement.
{"formula": "SrGe2F6", "space_group": "C2/m", "property": "surface energy and band edges", "of": {"face": "(1 1 0)", "termination": "half a plane of Sr, with F at 0.78 Å beneath it as cut"}, "method": {"name": "r²SCAN+rVV10 on a slab", "program": "dft"}, "notes": ["The cut leaves half of one plane on each side, and a face that ends in a whole plane can have very different values.", "The cut breaks 15.4 Sr–F (2.48 to 2.69 Å) bonds per nm², for the two new faces together.", "The slab is bare and stoichiometric. A learned potential (PET-OMat) chose its cut and starting positions, from which r²SCAN+rVV10 relaxed it, with its middle held.", "The remaining notes are on the crystal's structure and ground state.", "The gap of a halide in r²SCAN+rVV10 is typically 25 to 35% too narrow, by our tests."], "caution": "Some of these results are doubtful; see the notes after them.", "structure": {"cell": {"a": 9.861, "b": 6.725, "c": 4.412, "beta": 79.77}, "sites": [["Sr", "2a", 0, 0, 0], ["Ge", "4i", 0.3339, 0, 0.4411], ["F", "4i", 0.1417, 0, 0.4185], ["F", "8j", 0.1388, 0.3026, 0.8517]], "relaxed_in": "r²SCAN+rVV10", "starting_structure": "a calculated one from the Alexandria database", "slab": {"atoms": 72, "thickness_A": 22.1, "surface_cell": {"a": 4.41, "b": 11.94, "gamma": 98.4}}}, "values": {"surface_energy_J_per_m2": null, "ionisation_energy_eV": null, "electron_affinity_eV": null}, "ground_state": {"method": "r²SCAN+rVV10", "program": "dft", "energy_above_hull_meV_per_atom": 96, "magnetic_order": "none"}, "notes_on_the_results": {"notes": ["More than 3.5 Å below the face, neighbouring atoms move 1.0 Å against each other as the slab relaxes, so it may no longer be a piece of this crystal. So its figures are unreliable, and none is given as a value.", "The remaining notes are on the crystal's structure and ground state.", "The crystal's relaxation moved far from the starting structure.", "The crystal's strongest bonds, judged by their lengths, formed layers before its relaxation, and now form a three-dimensional network."], "on_the_method": {"known_error": "None applies, since it gives no value."}}, "run_times": {"this_property": ["The learned potential PET-OMat, first guess at the structure, which DFT may not use (9 atoms): 12 s on 4 vCPUs (AMD EPYC).", "The learned potential PET-OMat, screening and relaxations of candidate slabs, 3 runs (at most 128 atoms): from 92 s (1 face) to 12 min (14 faces) on 16 vCPUs (AMD EPYC), summing to 19 min.", "r²SCAN+rVV10 relaxation in a fixed cell, 8 runs (cell with vacuum): from 13 s (27 atoms, 9 k-points, 7 steps) to 1.9 min (72 atoms, 8 k-points, 15 steps) on 16 vCPUs (AMD EPYC), summing to 5.4 min.", "r²SCAN+rVV10 single point, 6 runs: from 7 s (9 atoms, 100 k-points) to 23 s (27 atoms, 9 k-points, cell with vacuum) on 4 vCPUs (AMD EPYC), summing to 84 s.", "r²SCAN+rVV10 single point, 10 runs: from 8 s (18 atoms, 50 k-points) to 36 s (72 atoms, 10 k-points, cell with vacuum) on 16 vCPUs (AMD EPYC), summing to 3.3 min.", "r²SCAN+rVV10 single point with band energies, 4 runs (cell with vacuum): from 27 s (45 atoms, 9 k-points, bands at 13 k-points) to 91 s (72 atoms, 10 k-points, bands at 26 k-points) on 16 vCPUs (AMD EPYC), summing to 3.9 min.", "r²SCAN+rVV10 single point with band energies, 2 runs (9 atoms, bands at 1 k-point): 6 s (45 k-points) and 6 s (50 k-points) on 4 vCPUs (AMD EPYC).", "HSE06 single point with band energies (9 atoms, 45 k-points, bands at 6 k-points): 12 s on 16 vCPUs (AMD EPYC).", "HSE06 single point, 3 runs (27 atoms, cell with vacuum): from 19 s (4 k-points) to 34 s (9 k-points) on 16 vCPUs (AMD EPYC), summing to 82 s.", "Together these used 8.9 vCPU-hours.", "These runs were for 4 cuts of its faces together."]}}